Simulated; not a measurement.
{"formula": "HoAsSe", "space_group": "Pnma", "property": "electric field gradients and quadrupole couplings", "method": {"name": "r²SCAN", "program": "our DFT code", "known_error": "These runs use's own PAW data, which differ from the ground state's."}, "notes": ["The gradients are for atoms at rest. Vzz is the tensor's principal value of largest size. A coupling is the size of eQVzz/h, for the isotope's tabulated quadrupole moment Q (Stone, IAEA, INDC(NDS)-0833, 2021).", "In our tests on five metals of lanthanides with 4f in the core, each relaxed in both codes, our DFT code's and VASP's gradients at atoms other than the lanthanide and Pt differed by up to a quarter, and small ones and their asymmetries by more.", "Any hyperfine field from the 4f moments of Ho is left out.", "The remaining notes are on the crystal's structure and ground state.", "Ho is calculated as trivalent, with its 4f electrons held in the core, so their moment and levels are left out. Its PAW file is pslibrary's, regenerated with an added f projector that was set by agreement with VASP."], "caution": "Some of these results are doubtful; see the notes after them.", "structure": {"cell": {"a": 17.392, "b": 3.876, "c": 3.91}, "sites": [["Ho", "4c", 0.1397, 0.25, 0.2356], ["As", "4c", 0.0017, 0.25, 0.7141], ["Se", "4c", 0.3125, 0.25, 0.2377]], "relaxed_in": "r²SCAN", "starting_structure": "a calculated one from the Materials Project"}, "values": {"sites": {"Ho": {"Vzz_1e21_V_per_m2": null}, "As": {"Vzz_1e21_V_per_m2": -31.8, "asymmetry": 0.2, "Vzz_axis": "along a", "isotope": "75As", "quadrupole_coupling_size_MHz": 239, "highest_NQR_line_MHz": 120}, "Se": {"Vzz_1e21_V_per_m2": -4.14, "asymmetry": 0.28}}}, "ground_state": {"method": "r²SCAN", "program": "our DFT code", "energy_above_hull_meV_per_atom": 0, "magnetic_order_without_4f_moments": "none"}, "notes_on_the_results": {"notes": ["In 10²¹ V/m², Vzz comes out as +5.15 (asymmetry 0.28) at Ho. That isn't given as a value, since the 4f electrons are frozen as a round shell, which leaves out their own gradient.", "By Löwdin's projections in our DFT code, As's p orbital along the axis of Vzz holds 1.47 electrons, and the two across it 0.99 each on average. These counts move charge from anions to cations, so they compare only between sites with like neighbours, and to about 0.03 electron. In our tests such counts followed large changes of a gradient, but not always those of about 10%.", "At Se, a coarser mesh of k-points may change the gradient by up to a quarter, or by 0.04 × 10²¹ V/m² where it is small.", "The remaining notes are on the crystal's structure and ground state.", "Only estimates put some other structures of this formula higher, so one may still be lower. They rest partly on a stored DFT result in VASP's r²SCAN, shifted by a fit to the scale of our DFT code's r²SCAN, and partly on a structure that a learned potential relaxed, and DFT didn't.", "The ground state's bands, in r²SCAN, touch or overlap only slightly, and that functional can close a real gap."]}, "run_times": {"this_property": ["Our DFT code, r²SCAN single point with electric field gradients (12 atoms, 756 k-points): 2.6 min on 4 vCPUs (Intel Xeon).", "Our DFT code, r²SCAN single point with electric field gradients on a coarser k-mesh as a check (12 atoms, 324 k-points): 36 s on 4 vCPUs (Intel Xeon).", "Our DFT code, r²SCAN single point (12 atoms, 160 k-points): 27 s on 4 vCPUs (AMD EPYC).", "Together these used 15 vCPU-minutes."]}}